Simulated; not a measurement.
{"formula": "Sr4AgAuN2", "space_group": "Amm2", "property": "Bader charges", "method": {"name": "r²SCAN, with Bader's analysis of the density", "program": "our DFT code", "known_error": "In our tests on over 100 crystals, our DFT code's and VASP's mean charges of an element differed by 0.01 e in the median, and by about 0.3 e at most, in perchlorates, where our DFT code's match a calculation with all the electrons."}, "notes": ["A Bader charge is not an oxidation state: in a salt it's usually smaller, and in an alloy it also counts how the atoms share the space.", "Our own script averages the atoms' charges, and gives any maximum of the density on a bond between two like atoms of a non-metal or metalloid to those atoms.", "Electrons between the atoms, as in an electride, count as an atom's unless the density has a maximum there.", "The values leave out spin–orbit coupling."], "caution": "The crystal's structure or ground state is in some doubt; see the notes after the results.", "values": {"mean_charges_e": {"Sr": 1.38, "Ag": -0.67, "Au": -0.95, "N": -1.94}, "mean_basin_volumes_Å3": {"Sr": 19.9, "Ag": 32.8, "Au": 35.6, "N": 21.3}}, "structure": {"cell": {"a": 5.251, "b": 3.767, "c": 19.255}, "sites": [["Sr", "2a", 0, 0, 0], ["Sr", "2a", 0, 0, 0.1825], ["Sr", "2b", 0.5, 0, 0.3874], ["Sr", "2b", 0.5, 0, 0.5704], ["Ag", "2a", 0, 0, 0.8217], ["Au", "2b", 0.5, 0, 0.7485], ["N", "2a", 0, 0, 0.5926], ["N", "2b", 0.5, 0, 0.9776]], "relaxed_in": "r²SCAN", "starting_structure": "a calculated one from the Open Quantum Materials Database"}, "ground_state": {"method": "r²SCAN", "program": "our DFT code", "energy_above_hull_meV_per_atom": 5, "magnetic_order": "none"}, "notes_on_the_results": {"notes": ["The remaining notes are on the crystal's structure and ground state.", "The ground state's bands, in r²SCAN, touch or overlap only slightly, and that functional can close a real gap."]}, "run_times": {"this_property": ["Our DFT code, r²SCAN single point with Bader charges (8 atoms, 450 k-points): 32 s on 4 vCPUs (AMD EPYC)."]}}